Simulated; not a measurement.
{"formula": "Mn2SiO4", "space_group": "Pnma", "property": "the elastic constants, and the bulk, shear and Young's moduli", "method": {"name": "small strains, starting from the crystal as relaxed in r²SCAN", "program": "our DFT code", "run_in": "r²SCAN", "as_run": ["Our DFT code strained the relaxed crystal, in r²SCAN."], "in_general": "The cell is strained slightly along each independent direction, its atoms are relaxed, and the elastic constants are read from the stresses, in the ground state's own method and magnetic order. The moduli are Hill's means for a dense polycrystal at 0 K. They say how a perfect crystal gives at first, and nothing of when it yields or breaks. Our DFT code, VASP or ABINIT gives the forces and stresses, and our own scripts fit the constants to them. Outside our DFT code they also relax the atoms, and they correct VASP's stress for its cutoff."}, "notes": ["Our DFT code strained the relaxed crystal, in r²SCAN."], "structure": {"cell": {"a": 10.53, "b": 6.249, "c": 4.891}, "sites": [["Mn", "4a", 0, 0, 0], ["Mn", "4c", 0.2183, 0.25, 0.4847], ["Si", "4c", 0.4031, 0.25, 0.9266], ["O", "4c", 0.0474, 0.25, 0.7111], ["O", "4c", 0.4063, 0.25, 0.2579], ["O", "8d", 0.1644, 0.5406, 0.286]], "relaxed_in": "r²SCAN", "starting_structure": "a measured one from the Crystallography Open Database"}, "values": {"bulk_modulus_in_GPa": 130, "shear_modulus_in_GPa": 51, "Young's_modulus_in_GPa": 135}, "notes_on_the_results": {"notes": ["Elastic constants in GPa (atoms relaxed under strains of about 1%, x along a and y in the plane of a and b): C₁₁ = 163, C₁₂ = 94.3, C₁₃ = 87.7, C₂₂ = 214, C₂₃ = 99.1, C₃₃ = 255, C₄₄ = 49.8, C₅₅ = 52.3, C₆₆ = 39.7.", "A polycrystal, by Hill's mean: bulk modulus 130 GPa, shear modulus 50.7 GPa, Young's modulus 135 GPa, Poisson's ratio 0.33."]}, "run_times": {"this_calculation": ["Our DFT code, r²SCAN relaxation in a fixed cell for the elastic constants, 7 runs (28 atoms, 60 k-points, spin-polarised): from 66 s (3 steps) to 2.0 min (6 steps) on 16 vCPUs (AMD EPYC), summing to 10 min."]}}